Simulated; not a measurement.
{"formula": "Ca3Ga3SbSi2O14", "space_group": "P321", "property": "quasiparticle band gap", "method": {"name": "G₀W₀ from r²SCAN, without phonons or spin–orbit coupling, but for the values that name the coupling", "program": "dft", "known_error": "In our tests on 25 oxides such as SnO₂, CaO and LaAlO₃, G₀W₀ from r²SCAN missed 12 measured band gaps by 0.4 eV on average, either way, and lay 0.3 above 13 edges of absorption."}, "notes": ["Those differ slightly, which adds to the error of any difference between the runs, and can by itself fail a check.", "For the gap with spin–orbit coupling, each band edge is moved as the coupling moves it in r²SCAN.", "Excitons absorb light below this gap: by some tens of meV in a covalent semiconductor, by up to several tenths of an eV in an oxide, and by 1 to 4 eV where molecular ions or separate groups, such as NO₂⁻ or VO₄³⁻, hold them.", "The DFT code gives the quasiparticle levels, and our own scripts extrapolate them in plane waves and k-points and interpolate them onto a denser mesh of k-points.", "Coordinates of k are in the reciprocal axes of the conventional cell."], "caution": "Some of these results are doubtful; see the notes after them.", "structure": {"cell": {"a": 8.099, "c": 4.994}, "sites": [["Ca", "3e", 0.4265, 0, 0], ["Ga", "3f", 0.7467, 0, 0.5], ["Sb", "1a", 0, 0, 0], ["Si", "2d", "1/3", "2/3", 0.4512], ["O", "2d", "1/3", "2/3", 0.7712], ["O", "6g", 0.0857, 0.2256, 0.7661], ["O", "6g", 0.156, 0.68, 0.3128]], "relaxed_in": "r²SCAN", "starting_structure": "a calculated one from the Materials Cloud three-dimensional crystals database, as copied in the data set Massive Atomic Diversity"}, "values": {"band_gap_eV": 6.61, "gap_type": "indirect", "valence_top_at": "M", "conduction_bottom_at": "Γ", "least_direct_gap_eV": 6.69, "least_direct_gap_at": "Γ", "numerical_error_eV": 0.07, "quasiparticle_weight_at_valence_top": 0.79, "quasiparticle_weight_at_conduction_bottom": 0.85, "gap_between_the_same_states_in_r²SCAN_eV": 4.5, "gap_between_the_same_states_with_bare_exchange_eV": 14.2, "band_gap_with_spin_orbit_eV": 6.62, "least_direct_gap_with_spin_orbit_eV": 6.69}, "ground_state": {"method": "r²SCAN", "program": "dft", "energy_above_hull_meV_per_atom": 0, "band_gap_eV": 4.42, "band_gap_with_spin_orbit_eV": 4.42, "magnetic_order": "none"}, "notes_on_the_results": {"notes": ["In r²SCAN the valence-band top is at a point near k = (0.17, 0, 0.47), where G₀W₀'s band is too near its own top to tell which is higher.", "On 18 k-points, with the screening and the empty bands cut off at 100 eV, G₀W₀'s gap is an unconverged 6.31 eV. Extrapolating the mesh, from 9 and 18 points, changes that by −0.02 eV. Extrapolating the basis, by runs with harder PAW files and cutoffs of up to 260 eV on a coarser mesh, and by a remainder that is fitted to higher cutoffs in small cells, changes it by +0.33 eV. An edge lies between the mesh's points, where the correction is interpolated. The numerical error is about ±0.07 eV, mostly from the basis.", "Spin–orbit coupling changes r²SCAN's gap by under 0.02 eV."]}, "run_times": {"this_property": ["G₀W₀@r²SCAN quasiparticle energies with their ground state, 2 runs (23 atoms, 732 bands, 100 eV screening cutoff): 16 s (2 k-points) and 38 s (9 k-points) on 4 vCPUs (AMD EPYC).", "G₀W₀@r²SCAN quasiparticle energies with their ground state (23 atoms, 18 k-points, 732 bands, 100 eV screening cutoff): 23 s on 16 vCPUs (AMD EPYC).", "G₀W₀@r²SCAN quasiparticle energies with their ground state (23 atoms, 2 k-points, 796 bands, 105 eV screening cutoff): 4.0 min on 4 vCPUs (AMD EPYC).", "G₀W₀@r²SCAN quasiparticle energies with their ground state, 2 runs (23 atoms, 2 k-points): 2.3 min (1,468 bands, 165 eV screening cutoff) and 8.2 min (2,803 bands, 260 eV screening cutoff) on 16 vCPUs (AMD EPYC).", "r²SCAN single point with band energies, 2 runs (23 atoms, 36 k-points): 15 s (bands at 1 k-point) and 16 s (bands at 5 k-points) on 4 vCPUs (AMD EPYC).", "r²SCAN+SOC single point with band energies (23 atoms, 36 k-points, with a search for the band edges over many further k-points): 41 s on 16 vCPUs (AMD EPYC).", "Together these used 3.4 vCPU-hours."]}}